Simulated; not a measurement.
{"property": "core-level binding energies and their shifts (XPS)", "surface": "W(110), with half a layer of O in threefold hollows (2×1)", "species": "HfCl4 (hafnium tetrachloride), after a reaction on the surface. It is split into Cl3Hf (bonded to the surface's O and W) and Cl (bonded to the surface's W). Within the adsorbate 1 Hf–Cl bond opened.", "structure_from": "r²SCAN+rVV10 in our DFT code relaxed it, after a search with a learned potential. That search was for the whole adsorbate and met this product on the way, so other products may lie lower, and the barrier to it wasn't calculated. In that functional it lies at -2.46 eV from the clean slab and the free adsorbate.", "series": ["Core levels of the products of the adsorption of compounds of Hf on W(110), with half a layer of O in threefold hollows (2×1), changing the ligands", "Core levels of the products of the adsorption of the compounds MCl4 on W(110), with half a layer of O in threefold hollows (2×1), changing the central atom M", "Core levels of the products of the adsorption of HfCl4 on metals with adsorbed O, changing the metal, with its usual cover of O"], "slab": "The slab was cut from the bulk crystal, with 4 atomic layers. The lowest 2 are held at the bulk's places. Here its cell has 64 W, 8 O, Hf and 4 Cl in all, on 1.13 nm², which makes 0.88 of the added species per nm².", "definition": "A binding energy is the energy that takes one electron out of that atom's core shell, with the other electrons relaxed and the nuclei held, as in the main line of an X-ray photoelectron spectrum (XPS). It counts from the Fermi level. For a shift from a gas, the clean face's work function is added. A shift is this line less the other, so that a positive one is a higher binding energy. Its initial-state part is the change in the depth of the shell's Kohn–Sham level without a hole, and its final-state part is the rest, which is negative where the hole is better screened. Satellites, multiplets and vibrations are left out.", "method": "Plane-wave PAW DFT in VASP 6.6.1, in r²SCAN, RPBE and PBEsol, all on that one structure, with a cutoff of 450 eV, real-space projectors, Gaussian smearing of 0.15 eV, a Γ-centred 3×3 mesh, and the Coulomb kernel cut off across the vacuum. The PAW files are W_sv_GW, O, Hf_sv_GW and Cl_GW. Each energy is the difference of two self-consistent total energies, with and without the hole (ΔSCF). The hole is spherical and has no spin, and the rest of the core is frozen. The runs have no spin. The electron goes to the Fermi level. Our own classical correction, for a charge and its mirror image with the calculated dipole, takes out the repulsion of the hole's periodic images. Charges are Bader's, from critic2, and count the hole's own. They're only a rough guide to a shift, since a hole makes its atom's basin swell, and the border between two atoms of one element moves easily. So a species' gain of Bader electrons overstates what the hole draws from the slab, most of all where its atom is bonded to the surface. A bond here is a distance within about 0.4 Å of the sum of two covalent radii.", "scale": "The calculation gives only differences, so each functional is made to match one measured line of each element, which no shift depends on: Hf 4f7/2 at 14.2 eV from the Fermi level in hafnium (as given by the X-Ray Data Booklet); Cl 2p3/2 at 207.39 eV in HCl gas (as given by Beach, 1985); W 4f7/2 at 31.4 eV from the Fermi level in tungsten (as given by the X-Ray Data Booklet); O 1s at 539.9 eV in H2O gas (as given by Ozaki et al., 2016).", "known_errors": "Our lab check was on faces of metals, clean and with atoms or small molecules. r²SCAN missed 19 measured shifts of the substrate's own top atoms by 0.07 eV on average, or 20% of their mean size (RPBE by 0.06 eV and PBEsol by 0.06 eV), and by 0.1 at most, and had the right sign in 15 of the 15 of 0.2 eV or more. It missed 34 binding energies by 0.20 eV on average, or 0.05% (RPBE by 0.26 eV and PBEsol by 0.27 eV), and by 0.7 at most. In a change of those from one species or surface to another it missed by 0.29 eV, or 23% of the changes' mean size. That met our own marks. It had no case like this one, with such a species on this sort of substrate, so these values' errors may be larger. A transition metal's own line in a compound is less sure: r²SCAN missed 6 measured shifts of Ti, Cr, Fe and Co between gases by 0.45 eV on average, or 18% (HSE06 by 0.30 eV). The scale of Hf is set in a metallic crystal, and carries over to other materials less well. On such scales r²SCAN's binding energies of gases were off from measurements by -0.1 to +0.1 eV for Sn, -1.2 to -0.3 eV for Ti, -1.1 to -0.3 eV for Cr, +0.3 to +0.4 eV for Fe and +0.2 to +0.9 eV for Co (at most 0.3%), and no other element was tested. A distance between such a line and another element's has that error too, and shifts between like compounds should be surer. On the molecules by which we chose the PAW files, r²SCAN's shifts differed on average from those of all-electron PySCF, whose whole core relaxes, by 0.04 eV for Hf (2%; 3 molecules; 0.25 eV in the final-state part alone), 0.09 eV for Cl (3%; 7 molecules; 0.03 eV in the final-state part alone), 0.07 eV for W (1%; 4 molecules; 0.03 eV in the final-state part alone) and 0.03 eV for O (2%; 8 molecules; 0.05 eV in the final-state part alone). In tests on Al, Cu or Ru, a line moved by 0.02 eV on average and 0.07 at most with the holes twice as far apart, at the same coverage (6 holes, in PBEsol); by 0.01 eV on average and 0.02 at most with a finer k-mesh (6 holes, in PBEsol); by 0.04 eV on average and 0.14 at most with a cutoff of 600 eV and exact projectors (6 holes, in r²SCAN). At the top of a tall species the holes' distance moved one by 0.11 eV. No thicker slab of a metal was tested. No shift of a surface species from a free molecule was checked against measurements, and such a one also has the error of the face's vacuum level. The lines are for this coverage, and include the field of the species in the other cells. In three PBEsol tests outside metals, a quarter of the coverage moved a line by 0.14 to 0.37 eV, or 14 to 27% of the species' change to the vacuum level. A line also depends on its structure: bonds 0.02 Å shorter moved one molecule's Hf 4f by 0.22 eV.", "substrate": {"about": "Its own lines are of a hole in a supercell of 64 atoms of the bulk crystal, at the slab's calculated lattice. The scales' crystals have lattices of their own, so even a pure metal's line can differ a little from the one that sets its scale.", "binding_energy_eV": {"W 4f7/2": {"r²SCAN": 31.39, "RPBE": 31.39, "PBEsol": 31.39}}, "clean_face's_work_function_eV": {"r²SCAN": 5.08, "RPBE": 4.87, "PBEsol": 5.15}, "work_function_with_the_species_in_r²SCAN_eV": 5.24}, "lines": [{"line": "Hf 4f7/2", "atom": "Hf1", "which_is": "Hf in Cl3Hf, bonded to 3 Cl, and to 2 O of the surface", "atoms_like_it_with_itself": 1, "bond_lengths_ang": {"Cl": [2.32, 2.35, 2.46], "surface O": [2.05, 2.12]}, "height_over_the_clean_face's_outermost_heavy_atom_ang": 1.5, "binding_energy_eV": {"r²SCAN": 16.56, "RPBE": 16.37, "PBEsol": 16.24}, "shifts": [{"from": "free HfCl4's Hf bonded to 4 Cl", "eV": {"r²SCAN": -2.62, "RPBE": -2.67, "PBEsol": -2.5}, "initial-state_part_in_r²SCAN_eV": -0.11, "final-state_part_in_r²SCAN_eV": -2.51}], "in_r²SCAN": {"bader_charge_without_and_with_the_hole_e": [2.35, 2.18], "species'_gain_of_bader_electrons_with_the_hole": 0.95, "correction_for_the_hole's_images_already_included_eV": -0.01}}, {"line": "Cl 2p3/2", "atom": "Cl2", "which_is": "Cl, bonded to 3 W of the surface", "atoms_like_it_with_itself": 1, "bond_lengths_ang": {"surface W": [2.47, 2.57, 2.68]}, "height_over_the_clean_face's_outermost_heavy_atom_ang": 0.8, "binding_energy_eV": {"r²SCAN": 199.26, "RPBE": 199.32, "PBEsol": 199.35}, "shifts": [{"from": "free HfCl4's Cl bonded to Hf", "eV": {"r²SCAN": -1.78, "RPBE": -1.84, "PBEsol": -1.65}, "initial-state_part_in_r²SCAN_eV": 1.13, "final-state_part_in_r²SCAN_eV": -2.91}], "in_r²SCAN": {"bader_charge_without_and_with_the_hole_e": [-0.54, -0.04], "species'_gain_of_bader_electrons_with_the_hole": 0.53, "correction_for_the_hole's_images_already_included_eV": -0.01}}, {"line": "Cl 2p3/2", "atom": "Cl3", "which_is": "Cl in Cl3Hf, bonded to Hf, and to W of the surface", "atoms_like_it_with_itself": 1, "bond_lengths_ang": {"Hf": [2.46], "surface W": [2.65]}, "height_over_the_clean_face's_outermost_heavy_atom_ang": 1.5, "binding_energy_eV": {"r²SCAN": 199.02, "RPBE": 199.05, "PBEsol": 199.06}, "shifts": [{"from": "free HfCl4's Cl bonded to Hf", "eV": {"r²SCAN": -2.03, "RPBE": -2.1, "PBEsol": -1.94}, "initial-state_part_in_r²SCAN_eV": 0.46, "final-state_part_in_r²SCAN_eV": -2.49}], "in_r²SCAN": {"bader_charge_without_and_with_the_hole_e": [-0.61, -0.02], "species'_gain_of_bader_electrons_with_the_hole": 0.5, "correction_for_the_hole's_images_already_included_eV": -0.03}}, {"line": "Cl 2p3/2", "atom": "Cl4", "which_is": "Cl in Cl3Hf, bonded to Hf", "atoms_like_it_with_itself": 2, "bond_lengths_ang": {"Hf": [2.35]}, "height_over_the_clean_face's_outermost_heavy_atom_ang": 2.3, "binding_energy_eV": {"r²SCAN": 198.65, "RPBE": 198.7, "PBEsol": 198.67}, "shifts": [{"from": "free HfCl4's Cl bonded to Hf", "eV": {"r²SCAN": -2.39, "RPBE": -2.45, "PBEsol": -2.32}, "initial-state_part_in_r²SCAN_eV": -0.39, "final-state_part_in_r²SCAN_eV": -2.0}], "in_r²SCAN": {"bader_charge_without_and_with_the_hole_e": [-0.62, 0.04], "species'_gain_of_bader_electrons_with_the_hole": 0.5, "range_of_the_like_atoms'_initial-state_shifts_from_this_one_eV": [0.0, 0.15], "correction_for_the_hole's_images_already_included_eV": -0.08}}, {"line": "W 4f7/2", "atom": "W5", "which_is": "surface W bonded to O and 10 W, and to Cl of the species", "atoms_like_it_with_itself": 3, "bond_lengths_ang": {"O": [2.07], "W": "2.63 to 3.24", "species Cl": [2.68]}, "height_over_the_clean_face's_outermost_heavy_atom_ang": -1.2, "binding_energy_eV": {"r²SCAN": 31.61, "RPBE": 31.58, "PBEsol": 31.58}, "shifts": [{"from": "the substrate's own line", "eV": {"r²SCAN": 0.22, "RPBE": 0.19, "PBEsol": 0.19}, "initial-state_part_in_r²SCAN_eV": 0.39, "final-state_part_in_r²SCAN_eV": -0.17}], "in_r²SCAN": {"bader_charge_without_and_with_the_hole_e": [0.49, -0.06], "range_of_the_like_atoms'_initial-state_shifts_from_this_one_eV": [-0.05, 0.08], "correction_for_the_hole's_images_already_included_eV": 0.0}}, {"line": "O 1s", "atom": "O6", "which_is": "surface O bonded to 3 W, and to Hf of the species", "atoms_like_it_with_itself": 2, "bond_lengths_ang": {"W": [2.03, 2.09, 2.29], "species Hf": [2.12]}, "height_over_the_clean_face's_outermost_heavy_atom_ang": 0.1, "binding_energy_eV": {"r²SCAN": 531.14, "RPBE": 531.18, "PBEsol": 531.39}, "in_r²SCAN": {"bader_charge_without_and_with_the_hole_e": [-1.24, -0.82], "range_of_the_like_atoms'_initial-state_shifts_from_this_one_eV": [0.0, 0.26], "correction_for_the_hole's_images_already_included_eV": 0.0}}, {"line": "W 4f7/2", "atom": "W7", "which_is": "surface W bonded to 2 O and 10 W, and to Cl of the species", "atoms_like_it_with_itself": 1, "bond_lengths_ang": {"O": [2.04, 2.18], "W": "2.70 to 3.19", "species Cl": [2.57]}, "height_over_the_clean_face's_outermost_heavy_atom_ang": -1.1, "binding_energy_eV": {"r²SCAN": 31.98, "RPBE": 31.94, "PBEsol": 31.93}, "shifts": [{"from": "the substrate's own line", "eV": {"r²SCAN": 0.59, "RPBE": 0.55, "PBEsol": 0.54}, "initial-state_part_in_r²SCAN_eV": 0.73, "final-state_part_in_r²SCAN_eV": -0.14}], "in_r²SCAN": {"bader_charge_without_and_with_the_hole_e": [0.7, 0.17], "correction_for_the_hole's_images_already_included_eV": 0.0}}], "agreement_of_the_functionals": {"shifts_whose_sign_they_agree_on": 6, "shifts_whose_sign_they_disagree_on": 0, "their_mean_span": "0.12 eV, or 8% of the shifts' mean size"}, "clean_face's_top_atoms'_binding_energies_in_r²SCAN_eV": ["O bonded to 3 W, 0.0 Å deep: 530.49", "W bonded to 2 O and 10 W, 1.1 Å deep: 31.77", "W bonded to O and 10 W, 1.2 Å deep: 31.50", "W bonded to 14 W, 3.4 Å deep: 31.40"], "structure": {"about": "In Å, with z along the outward normal. The atoms with lines are numbered, and the rest of the species and the slab's nearest atoms follow.", "cell_ang": [[10.951, 0.0, 0.0], [-3.65, 10.325, 0.0], [0.0, 0.0, 21.0]], "atoms": ["Hf1 0.00 0.00 0.00", "Cl2 2.12 4.12 -0.72", "Cl3 -0.78 -2.33 -0.05", "Cl4 -2.04 0.87 0.78", "W5 2.37 5.92 -2.69", "O6 1.31 -0.91 -1.40", "W7 0.67 3.23 -2.64", "Cl 1.62 0.43 1.61", "W 2.53 -1.92 -2.67", "O -0.76 4.18 -1.53", "O 0.26 1.52 -1.36", "O 3.89 6.74 -1.53", "W 1.63 0.68 -2.72", "W -0.39 -1.84 -2.62", "W 3.37 3.27 -2.68", "W -0.26 5.83 -2.68", "W 1.48 8.47 -2.73", "W 1.59 4.55 -4.90", "W 3.42 7.13 -4.89", "W -0.23 1.97 -4.92", "O -1.64 6.75 -1.53", "W -2.13 3.33 -2.74", "O 4.86 4.14 -1.53", "W 5.26 5.78 -2.70", "W 0.67 7.13 -4.93", "W -1.23 0.77 -2.78", "W 4.31 8.36 -2.70", "W -1.14 4.55 -4.89", "W 2.50 1.98 -4.93", "W 4.33 4.55 -4.87", "W 0.68 -0.61 -4.88"]}, "run_times": ["the ground state of a slab in VASP, in PBEsol and then RPBE and then r²SCAN (77 atoms): 3,292 s on 16 vCPUs (Intel Xeon).", "a core hole of a slab in VASP, in PBEsol and then RPBE and then r²SCAN, 7 runs (77 atoms): 4,076 to 6,978 s each on 16 vCPUs (AMD EPYC, Intel Xeon)."]}